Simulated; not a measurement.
{"formula": "Cu12Sb3AsS16", "space_group": "Amm2", "property": "surface energy and work function", "of": {"face": "(0 1 1)", "terminations": ["Cu6SbAs, with 2 S at 0.65 Å beneath it as cut", "7 S, with S at 0.15 Å beneath it as cut"]}, "method": {"name": "r²SCAN on a slab", "program": "dft", "known_error": "In our r²SCAN tests, work functions were 0.2 eV too low on average and up to 0.7 (37 faces of 16 crystals), and five elements' mean surface energies within 21% of measurement; compounds' are untested."}, "notes": ["The surface stress is rough: in our test on one face of a metal, it went from 0.8 to 1.9 N/m with the mesh and the thickness.", "The cut breaks 6.1 Cu–S (2.28 to 2.30 Å), 1.0 As–S (2.30 Å) and 1.0 Sb–S (2.43 Å) bonds per nm², for the two new faces together.", "The slab's two sides differ, so its energy and stress are their means, and any pair of numbers is in the order of the terminations.", "The slab is bare and stoichiometric. A learned potential (PET-OMat) chose its cut and starting positions, from which r²SCAN relaxed it, with its middle held. A reconstruction may have been missed, and no other thickness was tried.", "The values leave out spin–orbit coupling.", "The remaining notes are on the crystal's structure and ground state.", "r²SCAN puts Cu's and Ag's filled d levels too high, so such a compound's gap is typically 0.6 to 1.1 eV too narrow, and can close."], "caution": "Some of these results are doubtful; see the notes after them.", "structure": {"cell": {"a": 15.115, "b": 7.553, "c": 10.681}, "sites": [["Cu", "2a", 0, 0, 0.0002], ["Cu", "2b", 0.5, 0, 0], ["Cu", "4c", 0.2559, 0, 0.4985], ["Cu", "8f", 0.1261, 0.2489, 0.2496], ["Cu", "8f", 0.379, 0.2481, 0.2489], ["Sb", "2a", 0, 0, 0.4998], ["Sb", "4c", 0.2506, 0, 0.9996], ["As", "2b", 0.5, 0, 0.4979], ["S", "4c", 0.1194, 0, 0.8684], ["S", "4c", 0.1332, 0, 0.37], ["S", "4c", 0.3783, 0, 0.3711], ["S", "4c", 0.3809, 0, 0.8673], ["S", "4d", 0, 0.2384, 0.1327], ["S", "4e", 0.5, 0.2515, 0.1215], ["S", "8f", 0.2521, 0.2392, 0.6321]], "relaxed_in": "r²SCAN", "starting_structure": "a calculated one from the Materials Project", "slab": {"atoms": 64, "thickness_A": 12.3, "surface_cell": {"a": 6.54, "b": 15.12, "gamma": 90.0}}}, "values": {"mean_surface_energy_J_per_m2": 0.33, "work_function_eV": [4.23, 5.96], "mean_tensile_surface_stress_averaged_over_directions_N_per_m": 0.5, "outer_atoms_move_out_from_slab_middle_A": [{"Sb": 0.38, "Cu": -0.52, "As": 0.23}, {"S": {"least": -0.14, "greatest": -0.01}}]}, "ground_state": {"method": "r²SCAN", "program": "dft", "energy_above_hull_meV_per_atom": 19, "magnetic_order": "none"}, "notes_on_the_results": {"notes": ["The atoms of so soft a crystal can stay where the learned potential left them, with forces under the limit, so the outer atoms' moves are unsure.", "Another cut of this face gives 0.34 J/m², as the mean of its two sides."]}, "run_times": {"this_property": ["The learned potential PET-OMat, first guess at the structure, which DFT may not use (32 atoms): 11 s on 4 vCPUs (AMD EPYC).", "The learned potential PET-OMat, screening and relaxations of candidate slabs, 4 runs: from 82 s (at most 112 atoms, 1 face) to 7.5 min (at most 166 atoms, 3 faces) on 16 vCPUs (AMD EPYC), summing to 16 min.", "r²SCAN relaxation in a fixed cell, 5 runs (cell with vacuum): from 56 s (32 atoms, 36 k-points, 5 steps) to 3.3 min (96 atoms, 12 k-points, 6 steps) on 16 vCPUs (AMD EPYC), summing to 9.0 min.", "r²SCAN single point, 8 runs: from 52 s (32 atoms, 81 k-points, cell with vacuum) to 3.5 min (96 atoms, 24 k-points, cell with vacuum) on 16 vCPUs (AMD EPYC), summing to 15 min.", "Together these used 11 vCPU-hours.", "These runs were for 5 cuts of its faces together."]}}